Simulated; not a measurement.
{"formula": "Cu3NbSe4", "space_group": "P-43m", "property": "the paramagnet's gap, local moments and mass enhancement, from its d electrons' repulsion", "method": {"name": "DFT+DMFT, starting from the crystal as relaxed in r²SCAN", "program": "w2dynamics 1.1.5; Quantum ESPRESSO 7.5; TRIQS 4.0.2", "settings": {"double_counting": "fixed", "bands": "pbesol", "kelvin": 600, "anion_u": true}, "run_in": "PBEsol+DMFT at 600 K with a fixed double counting", "by_quantity": ["band gap: PBEsol+DMFT at 600 K with a fixed double counting, paramagnetic"], "in_general": "Dynamical mean-field theory solves open d shells' density–density repulsion by quantum Monte Carlo, without magnetic order, spin–orbit coupling or correlations between atoms. It starts from DFT, with a fixed U lowering anions' p levels. U is from linear response (±0.5 eV), and J 70% of the atom's. Gaps are mostly within 1 eV of measurement (Fe₂O₃'s is nearly doubled), γ within about threefold. Some Mott insulators stay metallic. This calculation starts from PBEsol's bands. In our tests its gaps on r²SCAN's and PBEsol's bands differed by up to about 0.8 eV, either way. On r²SCAN's its γ was lower in 9 of 10 metals, typically by 15%, and so further below measurement in 8. On r²SCAN's bands over a third of the high-spin oxides of Mn, Fe and Co didn't settle, and so got no values. On PBEsol's, the fluoride MnF₂'s gap is 2 to 4 eV too narrow. Quantum ESPRESSO gives the bands and U. TRIQS gives the orbitals and lattice sums, and w2dynamics the Monte Carlo, which TRIQS repeats. Our own scripts run the loop, fit the self-energy, and derive gaps, masses and γ.", "caveats": ["A broad band may give none, though it holds many states. The gap is found from a self-energy that is continued from imaginary frequencies, so gaps that differ by under about 0.4 eV may differ only by noise.", "Hund's coupling, the double counting and the use of a U on anions were chosen here to suit measured gaps, masses and heat capacities, perhaps including this crystal's."]}, "values": {"paramagnet's_state_by_DMFT_(insulator_semimetal_bad_metal_damped_metal_or_Fermi_liquid)": "insulator", "paramagnet's_gap_by_DMFT_in_eV": 1.4, "magnetic_ions'_share_of_the_states_at_the_poorer_edge_of_the_gap_by_DMFT_taken_as_0_if_there_is_no_gap_or_a_wide_band_sets_it_in_%": 0, "mass_enhancement_by_DMFT": null, "electronic_heat_capacity_coefficient_γ_by_DMFT_per_formula_unit_in_mJ/(mol_K²)": null, "paramagnet's_largest_lasting_local_moment_along_one_axis_by_DMFT_in_μB": 0.0, "largest_instantaneous_local_moment_along_one_axis_by_DMFT_in_μB": 1.69}, "structure": {"cell": {"a": 5.663}, "sites": [["Cu", "3c", 0, 0.5, 0.5], ["Nb", "1b", 0.5, 0.5, 0.5], ["Se", "4e", 0.2505, 0.2505, 0.2505]], "relaxed_in": "r²SCAN", "starting_structure": "a calculated one from the Materials Project"}, "notes_on_the_results": {"notes": ["DFT+DMFT of the paramagnet at 600 K, by w2dynamics and TRIQS on Quantum ESPRESSO's PBEsol bands without spin. The p levels are lowered by a fixed U, from linear response in other compounds: 3 eV on Se. The d shells have U from linear response and J at 70% of the free atom's: 2.6 and 0.48 eV for Nb. Those of Cu have too few states just above or just below the Fermi level to count as open, and were left as bands. The double counting is fixed at the bands' own d counts, which holds the shells near those, in place of the density's feedback.", "The paramagnet is an insulator, with a gap of 1.4 eV, where the bands have a gap of 1.4 eV. In their nearest 0.5 eV, the main bodies of states are 7% Nb d on the filled side and 52% Nb d on the empty one.", "Nb's d shell holds 4.05 electrons with its share of the bonds (4.07 in the bands), and that number fluctuates by ±1.16. Electrons in each orbital, lowest level first: e 0.84 × 2; t₂ 0.79 × 3.", "Nb's moment is 1.69 μB at any instant, as a root mean square along one axis, and 0.02 μB of that lasts rather than being screened. Its d states peak at about −4.3, −2.1 and +1.2 eV from the middle of the gap. Peaks that lie over 1 eV away are rough, and may merge. A broad band may give none, though it holds many states. The gap is found from a self-energy that is continued from imaginary frequencies, so gaps that differ by under about 0.4 eV may differ only by noise."]}, "run_times": {"this_calculation": ["Quantum ESPRESSO, DFPT@PBEsol linear-response Hubbard U with its ground state (8 atoms, 1 perturbed atom, coarse k- and q-meshes): 97 s on 16 vCPUs (Intel Xeon)."]}}